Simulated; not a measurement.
{"formula": "Hf12TiN7", "space_group": "R-3", "property": "Bader charges", "method": {"name": "r²SCAN, with Bader's analysis of the density", "program": "our DFT code", "known_error": "In our tests on over 100 crystals, our DFT code's and VASP's mean charges of an element differed by 0.01 e in the median, and by about 0.3 e at most, in perchlorates, where our DFT code's match a calculation with all the electrons."}, "notes": ["Sites are numbered by element in the order of the structure's list, and are given only where an element's atoms differ by 0.05 e or more.", "A Bader charge is not an oxidation state: in a salt it's usually smaller, and in an alloy it also counts how the atoms share the space.", "Our own script averages the atoms' charges, and gives any maximum of the density on a bond between two like atoms of a non-metal or metalloid to those atoms.", "Electrons between the atoms, as in an electride, count as an atom's unless the density has a maximum there.", "The values leave out spin–orbit coupling."], "values": {"mean_charges_e": {"Hf": 1.02, "Ti": 1.77, "N": -2.0}, "charges_of_unlike_sites_e": {"Hf1": 0.93, "Hf2": 1.1, "N1": -2.06, "N2": -1.99}, "mean_basin_volumes_Å3": {"Hf": 17.1, "Ti": 8.4, "N": 11.8}}, "structure": {"cell": {"a": 11.445, "c": 7.833}, "sites": [["Hf", "18f", 0.0268, 0.4378, 0.6622], ["Hf", "18f", 0.0532, 0.8781, 0.3292], ["Ti", "3a", 0, 0, 0], ["N", "3b", 0, 0, 0.5], ["N", "18f", 0.0511, 0.8757, 0.837]], "relaxed_in": "r²SCAN", "starting_structure": "a calculated one from the Alexandria database"}, "ground_state": {"method": "r²SCAN", "program": "our DFT code", "energy_above_hull_meV_per_atom": 114, "magnetic_order": "none"}, "run_times": {"this_property": ["Our DFT code, r²SCAN single point with Bader charges (20 atoms, 7×7×7 k-mesh): 46 s on 16 vCPUs (Intel Xeon)."]}}